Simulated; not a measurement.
{"formula": "NbV2Sn", "space_group": "Ama2", "property": "Mössbauer parameters", "of": {"nucleus": "119Sn"}, "method": {"name": "r²SCAN", "program": "dft", "known_error": "In our tests its isomer shifts missed 27 measured ones by 0.12 mm/s on average, and its splittings were typically a quarter off, and too large for tin(II)."}, "notes": ["The parameters are for atoms at rest. Velocities are for the γ ray of 23.87 keV. The splitting has the sign of eQVzz, for the excited level's tabulated quadrupole moment Q of −132 mb (Stone, IAEA, INDC(NDS)-0833, 2021).", "The hyperfine field rests on the calculated magnetic order, leaves out its orbital and dipolar parts, and isn't given as a value. At Sb in Pd₂MnSb it was 15% too large (Phys. Rev. C 13, OSTI 7362589).", "The isomer shift is against CaSnO₃ or SnO₂, from the density at the nucleus by a straight line that is fitted to the measured shifts of 27 sites. How well it ranks similar crystals hasn't been tested.", "Spin–orbit coupling is left out, which can move the gradients at and beside Sn. In our tests it moved some heavy elements' by next to nothing, and Bi's in Bi₂Se₃ by over half.", "The gradients are those of the magnetic state, whose order, uneven filling of the orbitals or slight distortion can give a site a gradient or an asymmetry that the structure's symmetry forbids.", "The remaining notes are on the crystal's structure and ground state.", "r²SCAN can give a metal moments that are too large, or that the real one lacks, and can choose the wrong order."], "caution": "The crystal's structure or ground state is in some doubt; see the notes after the results.", "structure": {"cell": {"a": 5.103, "b": 7.195, "c": 7.282}, "sites": [["Nb", "4b", 0.25, 0.122, 0], ["V", "4a", 0, 0, 0.3615], ["V", "4b", 0.25, 0.3678, 0.2568], ["Sn", "4b", 0.25, 0.237, 0.6221]], "relaxed_in": "r²SCAN", "starting_structure": "a calculated one from the Open Quantum Materials Database"}, "values": {"sites": {"Sn": {"isomer_shift_mm_per_s": 1.43, "quadrupole_splitting_mm_per_s": -0.26, "Vzz_1e21_V_per_m2": 2.92, "asymmetry": 0.61, "Vzz_axis": "at 85° to its shortest bond (to V)", "contact_hyperfine_field_T": null}}}, "ground_state": {"method": "r²SCAN", "program": "dft", "energy_above_hull_meV_per_atom": 44, "magnetic_order": "ferrimagnetic"}, "notes_on_the_results": {"notes": ["At Sn the calculation gives a contact hyperfine field of −13.2 T, counted as positive along the crystal's net spin moment.", "By Löwdin's projections, Sn's valence shell holds 1.28 s and 3.28 p electrons, of which the p orbital along the axis of Vzz holds 1.09 electrons, and the two across it 1.09 each on average. These counts move charge from anions to cations, so they compare only between sites with like neighbours, and to about 0.03 electron. In our tests an imbalance of under 0.2 electron followed the gradient poorly. In a few test crystals an s electron was worth about +3.6 mm/s of shift, and a p electron −0.4.", "The remaining notes are on the crystal's structure and ground state.", "In its magnetic order, a distortion strains the crystal by up to 0.3% and shifts atoms by up to 0.05 Å, which is averaged out in the structure that is given."]}, "run_times": {"this_property": ["r²SCAN single point with electric field gradients, 2 runs (8 atoms, spin-polarised): 2.4 min (1,400 k-points) and 5.3 min (2,816 k-points) on 16 vCPUs (AMD EPYC).", "r²SCAN single point (8 atoms, 640 k-points, spin-polarised): 93 s on 16 vCPUs (AMD EPYC).", "Together these used 2.5 vCPU-hours."]}}